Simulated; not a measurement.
{"formula": "PdGe2", "space_group": "Pnnm", "property": "electric field gradients and quadrupole couplings", "method": {"name": "r²SCAN", "program": "our DFT code", "known_error": "In our tests on 74 crystals, 83 quadrupole couplings of various elements lay typically 10% from the measured ones, and within 25% four times in five, though small ones can be far off."}, "notes": ["The gradients are for atoms at rest. Vzz is the tensor's principal value of largest size. A coupling is the size of eQVzz/h, for the isotope's tabulated quadrupole moment Q (Stone, IAEA, INDC(NDS)-0833, 2021).", "The gradient at Pd is what is left of large parts that cancel. In our repeats of gradients over 0.3 × 10²¹ V/m² that passed our other checks, our DFT code's and VASP's sizes differed by over a quarter at 3 of 36 sites of Pd and 12 of 55 of Pt."], "caution": "Some of these results are doubtful; see the notes after them.", "structure": {"cell": {"a": 5.915, "b": 6.146, "c": 2.903}, "sites": [["Pd", "2a", 0, 0, 0], ["Ge", "4g", 0.1705, 0.378, 0]], "relaxed_in": "r²SCAN", "starting_structure": "a calculated one from the Alexandria database"}, "values": {"sites": {"Pd": {"Vzz_1e21_V_per_m2": -1.95, "asymmetry": 0.08, "isotope": "105Pd", "quadrupole_coupling_size_MHz": 31.1, "highest_NQR_line_MHz": 9.32}, "Ge": {"Vzz_1e21_V_per_m2": -9.95, "asymmetry": 0.62, "Vzz_axis": "at 52° to its shortest bond (to Ge)", "isotope": "73Ge", "quadrupole_coupling_size_MHz": 47.2, "highest_NQR_line_MHz": 7.61}}}, "ground_state": {"method": "r²SCAN", "program": "our DFT code", "energy_above_hull_meV_per_atom": 103, "magnetic_order": "none"}, "notes_on_the_results": {"notes": ["By Löwdin's projections, Ge's p orbital along the axis of Vzz holds 0.98 electrons, and the two across it 0.80 each on average. These counts move charge from anions to cations, so they compare only between sites with like neighbours, and to about 0.03 electron. In our tests an imbalance of under 0.2 electron followed the gradient poorly.", "At Pd, a coarser mesh of k-points may change the gradient by up to a quarter, or by 0.04 × 10²¹ V/m² where it is small."]}, "run_times": {"this_property": ["Our DFT code, r²SCAN single point with electric field gradients (6 atoms, 3,600 k-points): 15 s on 16 vCPUs (AMD EPYC).", "Our DFT code, r²SCAN single point with electric field gradients (6 atoms, 1,782 k-points): 29 s on 4 vCPUs (AMD EPYC).", "Our DFT code, r²SCAN single point (6 atoms, 882 k-points): 22 s on 4 vCPUs (AMD EPYC).", "Together these used 7.4 vCPU-minutes."]}}